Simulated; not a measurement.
{"formula": "ZrCuP", "space_group": "P-6m2", "property": "plasma frequency and Fermi velocity", "method": {"name": "r²SCAN", "program": "The DFT code and BoltzTraP2 26.3.1", "known_error": "In our tests on 28 metals, its plasma frequencies missed the measured ones by 13% in the median and were mostly too high, most of all in the magnets Fe and FeSn, at 1.7 and 2.6 times the measured."}, "notes": ["BoltzTraP2 interpolated the bands from 16428 irreducible k-points. The sums over the Fermi surface are at 300 K, without spin–orbit coupling. The plasma frequency is Drude's, unscreened. All electrons are taken to have one mean free path λ, which isn't calculated. Correlations that make electrons heavier are left out."], "caution": "Some of these results are doubtful; see the notes after them.", "values": {"plasma_frequency_eV": 2.01, "rms_fermi_velocity_1e5_m_per_s": 4.63, "resistivity_times_mean_free_path_1e-16_ohm_m2": 60.9, "lowest_plasma_frequency_eV": 1.99, "highest_plasma_frequency_eV": 2.03, "resistivity_times_mean_free_path_along_best_axis_1e-16_ohm_m2": 59.6, "resistivity_times_mean_free_path_along_worst_axis_1e-16_ohm_m2": 61.5}, "structure": {"cell": {"a": 3.798, "c": 3.644}, "sites": [["Zr", "1a", 0, 0, 0], ["Cu", "1d", "1/3", "2/3", 0.5], ["P", "1f", "2/3", "1/3", 0.5]], "relaxed_in": "r²SCAN", "starting_structure": "a calculated one from the Alexandria database"}, "ground_state": {"method": "r²SCAN", "program": "dft", "energy_above_hull_meV_per_atom": 85, "magnetic_order": "none"}, "notes_on_the_results": {"notes": ["The plasma frequency is 2.03 eV in the ab plane and 1.99 along c, with a root mean square of 2.01. On their own k-mesh, these sums have 0.11 states per eV and atom at the Fermi level.", "The resistivity times λ is 61.5 × 10⁻¹⁶ Ω m² in the ab plane and 59.6 along c, with a harmonic mean of 60.9.", "These figures aren't quite converged: between the two densest k-meshes that were used, the lowest, the middle and the highest plasma frequency differ by 0.05, 0.07 and 0.07 eV, and their root mean square by 3%."]}, "run_times": {"this_property": ["r²SCAN single point with band energies, 8 runs (3 atoms, 11×11×11 k-mesh): from 10 s (bands at 133 k-points) to 28 s (bands at 793 k-points) on 4 vCPUs (Intel Xeon), summing to 1.9 min.", "r²SCAN single point with band energies, 10 runs (3 atoms, 11×11×11 k-mesh): from 7 s (bands at 1,950 k-points) to 18 s (bands at 2,738 k-points) on 16 vCPUs, summing to 2.1 min.", "BoltzTraP2, band interpolation and Boltzmann transport, 4 runs (3 atoms): from 8 s (5 bands, 133 irreducible k-points) to 47 s (6 bands, 2,166 irreducible k-points) on 4 vCPUs (AMD EPYC), summing to 75 s.", "BoltzTraP2, band interpolation and Boltzmann transport, 2 runs (3 atoms, 6 bands): 3.4 min (5,850 irreducible k-points) and 33 min (16,428 irreducible k-points) on 32 vCPUs.", "Together these used 20 vCPU-hours."]}}